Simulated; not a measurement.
{"formula": "IrPd2Zn5", "space_group": "I4/mmm", "property": "Bader charges", "method": {"name": "r²SCAN, with Bader's analysis of the density", "program": "our DFT code", "known_error": "In our tests on over 100 crystals, our DFT code's and VASP's mean charges of an element differed by 0.01 e in the median, and by about 0.3 e at most, in perchlorates, where our DFT code's match a calculation with all the electrons."}, "notes": ["A Bader charge is not an oxidation state: in a salt it's usually smaller, and in an alloy it also counts how the atoms share the space.", "Our own script averages the atoms' charges, and gives any maximum of the density on a bond between two like atoms of a non-metal or metalloid to those atoms.", "Electrons between the atoms, as in an electride, count as an atom's unless the density has a maximum there.", "The values leave out spin–orbit coupling."], "structure": {"cell": {"a": 3.897, "c": 14.551}, "sites": [["Ir", "2a", 0, 0, 0], ["Pd", "4e", 0, 0, 0.2464], ["Zn", "2b", 0, 0, 0.5], ["Zn", "8g", 0, 0.5, 0.1268]], "relaxed_in": "r²SCAN", "starting_structure": "a calculated one from the Alexandria database"}, "values": {"mean_charges_e": {"Ir": -1.05, "Pd": -0.46, "Zn": 0.39}, "mean_basin_volumes_Å3": {"Ir": 20.4, "Pd": 16.2, "Zn": 11.6}}, "ground_state": {"method": "r²SCAN", "program": "our DFT code", "energy_above_hull_meV_per_atom": 42, "magnetic_order": "none"}, "run_times": {"this_property": ["Our DFT code, r²SCAN single point with Bader charges (8 atoms, 800 k-points): 27 s on 4 vCPUs (AMD EPYC)."]}}